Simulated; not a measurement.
{"formula": "Ni3Pt", "space_group": "I4/mmm", "property": "phonon-limited electrical resistivity", "method": {"name": "Harmonic phonons and their coupling to each spin's electrons by linear response in PBEsol, without spin–orbit coupling, and then the Boltzmann equation with the spins held in the ground state's order, whose result our own script scales to the converged plasma energies", "program": "dft", "known_error": "It leaves out magnons and disorder of the spins, and in our tests it gave 0.24 to 0.79 times the measured resistivities of seven magnets that are ordered at 300 K, and Fe's current a polarisation of 21%, against 77% measured in a film (arXiv:2412.20531)."}, "notes": ["Ni and Pt are ordered here on sites with like surroundings, over which a real sample may mix them at random. The resistivity is the ordered model's. Scattering by disorder is left out, and can far outweigh the phonons', so the disordered alloy's may be many times higher.", "The mesh of phonons stands for a supercell 14 Å wide.", "The resistivity that is given without an axis is the inverse of the conductivity's mean over directions, any mean free path is a mean too, and each plasma energy a root mean square.", "The current is shared between the spins by Ziman's formula, as if only phonons scattered, and no collision flipped a spin.", "Magnons and disorder of the spins are left out. They add to the resistivity and mix the two spins' currents, the more so the nearer the ordering temperature is, which isn't calculated here. Spin–orbit coupling, which mixes the spins, is left out too, and may matter with Pt.", "A magnet's phonons are interpolated plainly, with no correction from the mesh for the Fermi surface, which can put λ a fifth or more off.", "These numbers are for spins that are held in order, which can itself make directions differ. If the real crystal orders only below 300 K, or not at all, then at 300 K its current isn't polarised, and any disordered moments may scatter more than the phonons do.", "It's in PBEsol since we don't run r²SCAN's linear response on magnets.", "The remaining notes are on the crystal's structure and ground state.", "r²SCAN can give a metal moments that are too large, or that the real one lacks, and can choose the wrong order."], "caution": "Some of these results are doubtful; see the notes after them.", "structure": {"cell": {"a": 3.627, "c": 14.441}, "sites": [["Ni", "4c", 0, 0.5, 0], ["Ni", "4d", 0, 0.5, 0.25], ["Ni", "4e", 0, 0, 0.1249], ["Pt", "4e", 0, 0, 0.3748]], "relaxed_in": "r²SCAN", "starting_structure": "a calculated one from the Alexandria database"}, "values": {"resistivity_300K_microohm_cm": 4.8, "resistivity_by_axis_300K_microohm_cm": {"a": 4.5, "c": 5.6}, "current_weighted_mean_free_path_300K_nm": 35, "currents_spin_polarisation_towards_the_majority_percent": 66, "largest_size_of_that_polarisation_along_any_direction_percent": 68, "carriers_by_spin": {"majority": {"plasma_energy_eV": 3.9, "states_at_fermi_level_per_eV_per_atom": 0.23, "electron_phonon_coupling_lambda": 0.089, "transport_electron_phonon_coupling": 0.095}, "minority": {"plasma_energy_eV": 3.9, "states_at_fermi_level_per_eV_per_atom": 1.48, "electron_phonon_coupling_lambda": 0.42, "transport_electron_phonon_coupling": 0.47}}}, "ground_state": {"method": "r²SCAN", "program": "dft", "energy_above_hull_meV_per_atom": 0, "magnetic_order": "ferromagnetic"}, "notes_on_the_results": {"notes": ["The values aren't for the structure given, but for the one to which it relaxes again in PBEsol, where its volume is 1.7% smaller. The moments within its atoms' spheres are 16% below the ground state's, and its net moment is 2.42 μB per formula unit, against the ground state's 2.78.", "Any mean free path isn't scaled to the converged plasma energies, and its convergence wasn't checked. With an eighth of the points on the mesh for the Fermi surface, the resistivity differs by up to 1%. For a spin that carries much of the current, the density of states on the mesh for the Fermi surface is 3% above the converged one, so λ is probably about as much too high. The phonons' own mesh wasn't refined. The phonons were calculated directly at none of the wavevectors that would double the primitive cell, so an instability there could be missed."]}, "run_times": {"this_property": ["PBEsol single point, 2 runs (8 atoms, spin-polarised): 5 s (100 k-points) and 17 s (1,125 k-points) on 4 vCPUs (AMD EPYC).", "PBEsol relaxation (8 atoms, 400 k-points, spin-polarised, 5 steps): 16 s on 4 vCPUs (AMD EPYC).", "PBEsol DFPT electron–phonon coupling with its ground state and Boltzmann resistivity (8 atoms, 200 k-points, 25-point q-mesh, 5,400-point fine k- and q-mesh, spin-polarised): 51 min on 60 vCPUs (AMD EPYC).", "Together these used 51 vCPU-hours."]}}